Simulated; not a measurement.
{"material": "P-3m1 Co₂AlSi₂(01-11) on Fd-3m SrPd₂(110)", "family": "joints between two conductors", "design": {"substrate": "SrPd2", "film": "Co2AlSi2", "fit": 1}, "method": "One abrupt interface between two stoichiometric slabs in vacuum, at 0 K, with the film strained to the substrate. Indices are on the axes of each space group's standard setting. Each crystal was relaxed beforehand in r²SCAN+rVV10 in VASP. The learned potential PET-MAD ranked its faces and endings, and with D3 chose the arrangement, and but for magnetic metals and some other magnets set the film's thinning and inner displacements and each slab's far face, which DFT holds as they are. r²SCAN+rVV10 in our DFT code (PAW, 480 eV, dipole correction) relaxed up to 6 Å on each side of the interface, and the same atoms of each slab alone, for up to three pairs of endings. The values are those of the pair with the highest work of separation less the cost of its two cuts, which is the potential's less what the bare slabs gain in DFT.", "check_against_measurements": {"summary": "The works were compared with published values for 30 pairs. The 6 pairs of solid elements, whose values rest on estimated surface energies, were 0.27 J/m² off (root mean square), but the 24 of a metal on a carbide, nitride or boride, mostly measured as liquid drops and then raised by 28% (the median by which the solid metals' calculated surface energies exceed their liquids' measured surface tensions), were 1.3 J/m² too high on average, and their differences hardly beat predicting none (1.15 against 1.26 J/m²). The work functions of 41 faces, nearly all of elements, were 0.31 eV off, and 0.11 eV too low on average. Works between other compounds, and the distance, are unchecked. About a fifth of the library was added after this comparison: most of its magnets, ordered alloys and semimetals, every crystal of over 24 atoms, and those with Pr, Nd or a noble gas.", "properties": {"work of separation": {"bar": "missed, with an error in a change of 1.18 J/m², against a bar of 0.45 and 1.44 for predicting no change", "least_change_taken_as_resolved": "1.45 J/m²"}, "contact potential": {"bar": "missed, with an error in a change of 0.41 eV, against a bar of 0.30 and 0.82 for predicting no change", "least_change_taken_as_resolved": "0.45 eV"}}}, "warnings": ["Nothing tests how far the two crystals would react in time, or whether this interface could be grown. Other faces, endings or oxygen contents can give very different values."], "substrate": {"formula": "SrPd2", "space_group": "Fd-3m", "lattice_lengths_A": [7.834, 7.834, 7.834], "face": "(110)", "cells_in_the_ending": 1, "outer_planes_before_relaxing": "Pd₂, Sr₂Pd₂ at 1.4 Å, Pd₂ at 2.8 Å", "on_the_relaxed_bare_face": "each element's outermost atom lies at a depth of 0.0 Å for Pd and 0.9 Å for Sr", "bare_work_function_eV": 3.84}, "film": {"formula": "Co2AlSi2", "space_group": "P-3m1", "lattice_lengths_A": [3.884, 3.884, 4.58], "face": "(01-11)", "cells_in_the_ending": 1, "outer_planes_before_relaxing": "Si, Co at 0.4 Å, Al at 0.9 Å, Co at 1.3 Å", "on_the_relaxed_bare_face": "each element's outermost atom lies at a depth of 0.0 Å for Si, 0.2 Å for Co and 0.3 Å for Al", "note": "The lattice lengths are the unstrained crystal's, and the bare levels the strained film's.", "bare_work_function_eV": 4.66}, "fit": "4 cells of Co₂AlSi₂(01-11) on 2 of SrPd₂(110), with [2-1-10] along [001], in 86.8 Å² and 160 atoms; the film is strained by +0.9% and −2.5% in the plane and +1.1% along its normal", "values": {"work_of_separation_J_per_m2": 2.68, "shortest_distance_across_A": 2.27, "contact_potential_eV": 0.83}, "standard_errors": {}, "definitions": {"work_of_separation_J_per_m2": "The energy to part the interface into two relaxed slabs, with the film still strained.", "shortest_distance_across_A": "The shortest distance between an atom of the substrate and one of the film.", "contact_potential_eV": "The film's work function less the substrate's, on the bare faces that join."}, "search": ["the learned potential PET-MAD, with D3's dispersion, relaxed 30 placings of 3 pairs of endings, and has a work of separation of 2.83 J/m² for this one", "SrPd₂ ends, before relaxing and in one cell of its face, in Pd₂, Sr₂Pd₂ at 1.4 Å, Pd₂ at 2.8 Å", "Co₂AlSi₂ ends, before relaxing and in one cell of its face, in Si, Co at 0.4 Å, Al at 0.9 Å, Co at 1.3 Å"], "other_endings": ["in the same DFT with SrPd₂ ending in Pd, Sr₂Pd₂ at 1.4 Å, Pd₂ at 2.8 Å (the cut goes through a plane of Pd₂, and leaves it partly filled, with Pd), which ranks 0.24 J/m² behind: contact potential +1.16 eV and work of separation 2.42 J/m², with a bare work function of 3.50 eV for SrPd₂ and Si–Pd nearest across (its joined cell's furthest atom, of Al, moved 0.67 Å)", "in the same DFT with SrPd₂ ending in Sr₂Pd₂, Pd₂ at 1.4 Å, Sr₂Pd₂ at 2.8 Å, which ranks 0.70 J/m² behind: contact potential +1.83 eV and work of separation 1.98 J/m², with a bare work function of 2.84 eV for SrPd₂ and Si–Pd nearest across (its joined cell's furthest atom, of Al, moved 1.02 Å)"], "bonding": "shortest distance across 2.27 Å (Si–Pd, the film's atom first); contacts within 1.17 times their covalent radii and 0.7 Å of both atoms' shortest: Si–Pd 8.1 per nm² at 2.27–2.64 Å, Co–Pd 11.5 per nm² at 2.33–3.02 Å, Al–Pd 6.9 per nm² at 2.47–2.98 Å, Co–Sr 2.3 per nm² at 3.10–3.25 Å, Si–Sr 1.2 per nm² at 3.22 Å, Al–Sr 1.2 per nm² at 3.42 Å", "structure": {"cell_A": [[0.0, 7.834, 0.0], [-11.078, 0.0, 0.0], [0.0, 0.0, 40.32]], "symbols": "Sr Sr Pd Pd Pd Pd Sr Sr Pd Pd Pd Pd Sr Sr Pd Pd Pd Pd Sr Sr Pd Pd Pd Pd Sr Sr Pd Pd Pd Pd Sr Sr Pd Pd Pd Pd Sr Sr Pd Pd Pd Pd Sr Sr Pd Pd Pd Pd Sr Sr Pd Pd Pd Pd Sr Sr Pd Pd Pd Pd Si Co Al Co Si Si Co Al Co Si Si Co Al Co Si Si Co Al Co Si Si Co Al Co Si Si Co Al Co Si Si Co Al Co Si Si Co Al Co Si Si Co Al Co Si Si Co Al Co Si Si Co Al Co Si Si Co Al Co Si Si Co Al Co Si Si Co Al Co Si Si Co Al Co Si Si Co Al Co Si Si Co Al Co Si Si Co Al Co Si Si Co Al Co Si Si Co Al Co Si", "substrate_atoms": 60, "positions_from_the_learned_potential_A": [[-5.53, 2.27, 7.1], [-2.76, 7.55, 7.12], [-1.38, 4.9, 7.51], [-4.15, 4.9, 7.51], [-2.76, 2.82, 8.53], [-11.07, 6.98, 8.53], [-2.77, 5.88, 10.08], [-11.08, 3.91, 10.08], [-4.15, 0.98, 9.95], [-1.38, 0.98, 9.95], [-5.54, 6.89, 11.38], [-2.77, 2.9, 11.38], [-0.0, 1.96, 12.76], [-2.77, 0.0, 12.76], [-1.38, 4.9, 12.76], [-4.15, 4.9, 12.76], [-2.77, 2.94, 14.14], [-5.54, 6.85, 14.14], [-2.79, 5.92, 15.59], [-5.5, 3.91, 15.6], [-4.17, 0.98, 15.59], [-1.4, 0.99, 15.57], [-5.56, 6.81, 16.99], [-2.79, 3.07, 16.83], [-5.54, 2.08, 18.53], [-2.89, 7.69, 18.38], [-1.39, 5.07, 18.63], [-4.22, 5.03, 18.7], [-2.79, 2.86, 19.39], [-5.88, 6.86, 20.03], [-11.07, 2.27, 7.1], [-8.3, 7.55, 7.12], [-6.92, 4.9, 7.51], [-9.69, 4.9, 7.51], [-8.3, 2.82, 8.53], [-5.53, 6.98, 8.53], [-8.31, 5.88, 10.08], [-5.54, 3.91, 10.08], [-9.69, 0.98, 9.95], [-6.92, 0.98, 9.95], [-11.08, 6.89, 11.38], [-8.31, 2.9, 11.38], [-5.54, 1.96, 12.76], [-8.31, 0.0, 12.76], [-6.92, 4.9, 12.76], [-9.69, 4.9, 12.76], [-8.31, 2.94, 14.14], [0.0, 6.85, 14.14], [-8.31, 5.84, 15.44], [-0.04, 3.93, 15.55], [-9.7, 0.98, 15.52], [-6.9, 0.96, 15.52], [-0.01, 6.84, 16.91], [-8.26, 2.99, 16.74], [-0.06, 2.0, 18.37], [-8.24, 7.67, 18.16], [-6.96, 4.82, 18.45], [-9.7, 4.77, 18.23], [-8.38, 2.56, 19.28], [-10.67, 6.9, 19.61], [-8.43, 4.82, 33.22], [-7.26, 2.86, 32.96], [-5.89, 4.81, 32.82], [-4.79, 2.85, 32.09], [-9.03, 2.85, 31.68], [-6.65, 2.85, 30.74], [-5.34, 4.81, 30.34], [-4.12, 2.85, 29.85], [-8.41, 2.85, 29.36], [-7.1, 4.81, 28.99], [-4.73, 4.81, 28.01], [-8.95, 4.81, 27.61], [-7.72, 2.85, 27.13], [-6.48, 4.8, 26.64], [-5.17, 2.84, 26.24], [-8.33, 4.82, 25.29], [-6.98, 2.84, 24.93], [-5.78, 4.81, 24.39], [-4.55, 2.84, 23.89], [-8.83, 2.84, 23.72], [-6.43, 2.87, 22.62], [-5.17, 4.82, 22.12], [-3.91, 6.76, 21.52], [-8.31, 2.95, 21.58], [-7.1, 4.77, 20.88], [-2.89, 2.86, 33.22], [-1.72, 0.9, 32.96], [-0.35, 2.86, 32.82], [-10.33, 0.9, 32.09], [-3.49, 0.9, 31.68], [-1.11, 0.89, 30.74], [-10.88, 2.85, 30.34], [-9.66, 0.89, 29.85], [-2.87, 0.89, 29.36], [-1.56, 2.85, 28.99], [-10.27, 2.85, 28.01], [-3.42, 2.85, 27.61], [-2.18, 0.89, 27.13], [-0.94, 2.85, 26.64], [-10.71, 0.88, 26.24], [-2.81, 2.85, 25.27], [-1.5, 0.88, 24.9], [-0.27, 2.85, 24.41], [-10.08, 0.89, 23.91], [-3.28, 0.87, 23.49], [-0.89, 0.85, 22.64], [-10.63, 2.88, 22.21], [-9.81, 4.76, 20.85], [-2.64, 0.91, 21.28], [-1.41, 2.85, 21.19], [-8.43, 0.9, 33.22], [-7.26, 6.77, 32.96], [-5.89, 0.9, 32.82], [-4.79, 6.77, 32.09], [-9.03, 6.77, 31.68], [-6.65, 6.77, 30.74], [-5.34, 0.89, 30.34], [-4.12, 6.77, 29.85], [-8.41, 6.77, 29.36], [-7.1, 0.89, 28.99], [-4.73, 0.89, 28.01], [-8.95, 0.89, 27.61], [-7.72, 6.76, 27.13], [-6.48, 0.89, 26.64], [-5.17, 6.76, 26.24], [-8.33, 0.88, 25.28], [-7.02, 6.76, 24.9], [-5.8, 0.88, 24.37], [-4.57, 6.76, 23.89], [-8.8, 6.76, 23.55], [-6.47, 6.74, 22.59], [-5.19, 0.88, 22.1], [-4.04, 2.86, 21.51], [-8.31, 6.73, 21.32], [-7.18, 0.95, 21.03], [-2.89, 6.78, 33.22], [-1.72, 4.81, 32.96], [-0.35, 6.77, 32.82], [-10.33, 4.81, 32.09], [-3.49, 4.81, 31.68], [-1.11, 4.81, 30.74], [-10.88, 6.77, 30.34], [-9.66, 4.81, 29.85], [-2.87, 4.81, 29.36], [-1.56, 6.77, 28.99], [-10.27, 6.77, 28.01], [-3.42, 6.76, 27.61], [-2.18, 4.81, 27.13], [-0.94, 6.76, 26.64], [-10.71, 4.8, 26.24], [-2.81, 6.77, 25.26], [-1.51, 4.81, 24.88], [-0.24, 6.76, 24.43], [-10.07, 4.8, 23.91], [-3.26, 4.81, 23.44], [-0.88, 4.85, 22.59], [-10.64, 6.73, 22.21], [-9.69, 0.9, 21.22], [-2.63, 4.82, 21.14], [-1.46, 6.78, 20.99]], "relaxed_positions_A": [[-5.53, 2.27, 7.1], [-2.76, 7.55, 7.12], [-1.38, 4.9, 7.51], [-4.15, 4.9, 7.51], [-2.76, 2.82, 8.53], [-11.07, 6.98, 8.53], [-2.77, 5.88, 10.08], [-11.08, 3.91, 10.08], [-4.15, 0.98, 9.95], [-1.38, 0.98, 9.95], [-5.54, 6.89, 11.38], [-2.77, 2.9, 11.38], [0.0, 1.96, 12.76], [-2.77, 0.0, 12.76], [-1.38, 4.9, 12.76], [-4.15, 4.9, 12.76], [-2.77, 2.94, 14.14], [-5.54, 6.85, 14.14], [-2.77, 5.9, 15.59], [-5.5, 3.91, 15.61], [-4.15, 0.98, 15.58], [-1.39, 0.98, 15.56], [-5.55, 6.83, 16.97], [-2.77, 3.02, 16.83], [-5.5, 2.07, 18.54], [-2.85, 7.68, 18.39], [-1.38, 5.03, 18.48], [-4.21, 5.03, 18.68], [-2.77, 2.89, 19.39], [-5.87, 6.89, 20.03], [-11.07, 2.27, 7.1], [-8.3, 7.55, 7.12], [-6.92, 4.9, 7.51], [-9.69, 4.9, 7.51], [-8.3, 2.82, 8.53], [-5.53, 6.98, 8.53], [-8.31, 5.88, 10.08], [-5.54, 3.91, 10.08], [-9.69, 0.98, 9.95], [-6.92, 0.98, 9.95], [-11.08, 6.89, 11.38], [-8.31, 2.9, 11.38], [-5.54, 1.96, 12.76], [-8.31, 0.0, 12.76], [-6.92, 4.9, 12.76], [-9.69, 4.9, 12.76], [-8.31, 2.94, 14.14], [0.0, 6.85, 14.14], [-8.3, 5.85, 15.47], [-0.02, 3.92, 15.56], [-9.7, 0.98, 15.51], [-6.9, 0.97, 15.51], [0.03, 6.87, 16.91], [-8.25, 2.97, 16.75], [-0.02, 2.02, 18.42], [-8.23, 7.69, 18.19], [-6.94, 4.84, 18.46], [-9.67, 4.78, 18.25], [-8.29, 2.61, 19.31], [-10.71, 6.86, 19.62], [-8.45, 4.82, 33.26], [-7.28, 2.86, 33.0], [-5.91, 4.82, 32.86], [-4.81, 2.86, 32.13], [-9.05, 2.86, 31.72], [-6.67, 2.85, 30.78], [-5.36, 4.81, 30.38], [-4.14, 2.85, 29.89], [-8.43, 2.85, 29.4], [-7.12, 4.81, 29.02], [-4.75, 4.81, 28.05], [-8.98, 4.81, 27.65], [-7.74, 2.85, 27.17], [-6.5, 4.81, 26.68], [-5.19, 2.84, 26.28], [-8.36, 4.82, 25.32], [-7.01, 2.85, 24.96], [-5.79, 4.81, 24.43], [-4.58, 2.85, 23.9], [-8.86, 2.82, 23.77], [-6.46, 2.89, 22.62], [-5.19, 4.83, 22.13], [-3.93, 6.77, 21.55], [-8.37, 2.96, 21.61], [-7.11, 4.78, 20.9], [-2.91, 2.86, 33.26], [-1.74, 0.9, 33.0], [-0.38, 2.86, 32.86], [-10.35, 0.9, 32.13], [-3.52, 0.9, 31.72], [-1.13, 0.89, 30.78], [-10.9, 2.85, 30.38], [-9.68, 0.89, 29.89], [-2.89, 0.89, 29.4], [-1.58, 2.85, 29.02], [-10.29, 2.85, 28.05], [-3.44, 2.85, 27.65], [-2.2, 0.89, 27.17], [-0.96, 2.85, 26.68], [-10.73, 0.88, 26.28], [-2.83, 2.85, 25.29], [-1.53, 0.89, 24.93], [-0.29, 2.86, 24.44], [-10.12, 0.9, 23.94], [-3.31, 0.88, 23.53], [-0.91, 0.85, 22.67], [-10.65, 2.88, 22.22], [-9.78, 4.81, 20.91], [-2.65, 0.92, 21.28], [-1.43, 2.83, 21.23], [-8.45, 0.9, 33.26], [-7.28, 6.77, 33.0], [-5.91, 0.9, 32.86], [-4.81, 6.77, 32.13], [-9.05, 6.77, 31.72], [-6.67, 6.77, 30.78], [-5.36, 0.89, 30.38], [-4.14, 6.77, 29.89], [-8.43, 6.77, 29.4], [-7.12, 0.9, 29.02], [-4.75, 0.9, 28.05], [-8.98, 0.89, 27.65], [-7.74, 6.77, 27.17], [-6.5, 0.89, 26.68], [-5.19, 6.76, 26.28], [-8.36, 0.87, 25.32], [-7.04, 6.76, 24.92], [-5.81, 0.89, 24.41], [-4.59, 6.77, 23.9], [-8.82, 6.8, 23.57], [-6.48, 6.75, 22.6], [-5.2, 0.9, 22.11], [-4.04, 2.87, 21.53], [-8.3, 6.76, 21.3], [-7.18, 0.97, 21.05], [-2.91, 6.78, 33.26], [-1.74, 4.82, 33.0], [-0.38, 6.77, 32.86], [-10.35, 4.81, 32.13], [-3.52, 4.82, 31.72], [-1.13, 4.81, 30.78], [-10.9, 6.77, 30.38], [-9.68, 4.81, 29.89], [-2.89, 4.81, 29.4], [-1.58, 6.77, 29.02], [-10.29, 6.77, 28.05], [-3.44, 6.77, 27.65], [-2.2, 4.81, 27.17], [-0.96, 6.76, 26.68], [-10.73, 4.8, 26.28], [-2.83, 6.77, 25.29], [-1.53, 4.81, 24.9], [-0.25, 6.75, 24.47], [-10.07, 4.8, 23.89], [-3.28, 4.82, 23.46], [-0.9, 4.85, 22.61], [-10.64, 6.73, 22.24], [-9.67, 0.89, 21.31], [-2.63, 4.83, 21.15], [-1.46, 6.8, 21.06]], "largest_force_eV_per_A": 0.024}, "run_times": ["structure search with the learned potential PET-MAD and D3 (160 atoms): 361 s on 16 vCPUs (AMD EPYC).", "r²SCAN+rVV10 relaxation of a slab in our DFT code, 7 runs (60 to 160 atoms): 40 to 484 s each on 16 vCPUs (AMD EPYC, Intel Xeon).", "r²SCAN+rVV10 single point of a slab in our DFT code, 7 runs (60 to 160 atoms): 69 to 516 s each on 16 vCPUs (AMD EPYC, Intel Xeon)."]}